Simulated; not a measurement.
{"formula": "Ca3Mg4Ga4", "space_group": "Immm", "property": "relaxed structure and formation energy", "method": {"name": "r²SCAN", "program": "dft", "known_error": "On alloys and other crystals with few anions or none in our tests, it missed measured formation enthalpies by 0.05 eV per atom and volumes by 1.5% on average. Its competing phases and elements may have used one too. Put on one zero, their energies agreed within 0.13 meV per atom in nine of ten, but about one magnetic run in fifty ended in another state."}, "notes": ["A learned potential took the relaxation's first steps, and DFT finished it. No distortion of lower symmetry was looked for, except any that an order of spins or orbitals brings, so the crystal may be unstable against one.", "The hull is built from a list of measured and predicted phases of these elements, in the same method. Most of those were relaxed by a learned potential and then loosely by DFT, which in a few left the potential's cell as it was.", "The states at the Fermi level are averaged over about 0.1 eV.", "A label such as Ca1 counts that element's sites, in the structure's order.", "The formation energy is relative to fcc Ca, hcp Mg and α-Ga.", "Our list of phases has no other structure of this formula, so none was compared."], "structure": {"cell": {"a": 4.505, "b": 7.638, "c": 15.042}, "sites": [["Ca", "2a", 0, 0, 0], ["Ca", "4j", 0.5, 0, 0.3787], ["Mg", "8l", 0, 0.3059, 0.3276], ["Ga", "4h", 0, 0.1706, 0.5], ["Ga", "4i", 0, 0, 0.2198]], "relaxed_in": "r²SCAN", "before_relaxation": {"source": "a calculated one from the Alexandria database", "space_group": "Immm", "cell": {"a": 4.457, "b": 7.768, "c": 15.221}, "sites": [["Ca", "2a", 0, 0, 0], ["Ca", "4j", 0.5, 0, 0.379], ["Mg", "8l", 0, 0.3063, 0.3279], ["Ga", "4h", 0, 0.1753, 0.5], ["Ga", "4i", 0, 0, 0.2226]]}}, "values": {"formation_energy_eV_per_atom": -0.365, "energy_above_hull_meV_per_atom": 18, "cohesive_energy_eV_per_atom": 2.59, "band_gap_eV": 0.0, "states_at_fermi_level_per_eV_per_atom": 0.56, "unenhanced_sommerfeld_coefficient_mJ_per_K2_per_mol_of_atoms": 1.31, "density_g_per_cm3": 3.19, "volume_Å3_per_atom": 23.52, "magnetic_order": "none", "dimensions_of_bonding": 3, "is_polar": false, "nearest_neighbours_Å": {"Ga–Ga": 2.61, "Mg–Ga": 2.79, "Ca–Ga": 3.18}, "neighbours": {"Ca1": "6 Ga (2 at 3.31 and 4 at 3.38 Å) and 8 Mg at 3.74 Å", "Ca2": "6 Ga (4 at 3.18 and 2 at 3.28 Å), 6 Mg (4 at 3.34 and 2 at 3.44 Å) and 1 Ca at 3.65 Å", "Mg": "4 Ga (3 at 2.79 and 1 at 2.84 Å), 3 Mg (1 at 2.97 and 2 at 3.35 Å) and 5 Ca (2 at 3.34, 1 at 3.44 and 2 at 3.74 Å)", "Ga1": "1 Ga at 2.61 Å, 2 Mg at 2.79 Å and 6 Ca (4 at 3.18 and 2 at 3.38 Å)", "Ga2": "6 Mg (4 at 2.79 and 2 at 2.84 Å) and 3 Ca (2 at 3.28 and 1 at 3.31 Å)"}, "lowest_mixture_of_other_formulas": [{"formula": "CaMg2Ga", "space_group": "Cmcm", "share_of_atoms": 0.727, "formation_energy_eV_per_atom": -0.301, "structure_is_from": "Alexandria"}, {"formula": "CaGa2", "space_group": "P6_3/mmc", "share_of_atoms": 0.273, "formation_energy_eV_per_atom": -0.601, "structure_is_from": "the Materials Project"}], "energy_above_that_mixture_meV_per_atom": 18}, "notes_on_the_results": {"notes": ["The relaxed crystal is itself among the listed phases, one from Alexandria.", "No lower state came from starting with parallel or opposed spins."]}, "run_times": {"relaxation_and_ground_state": ["The learned potential PET-MAD, first guess at the structure, which DFT may not use (11 atoms): 12 s on 4 vCPUs (AMD EPYC).", "r²SCAN single point, 6 runs (11 atoms): from 11 s (135 k-points, light settings) to 23 s (135 k-points, spin-polarised, light settings) on 4 vCPUs (AMD EPYC), summing to 1.7 min.", "r²SCAN single point, 5 runs: from 9 s (11 atoms, 432 k-points) to 22 s (22 atoms, 64 k-points, spin-polarised, light settings) on 16 vCPUs (AMD EPYC), summing to 79 s.", "r²SCAN relaxation, 2 runs (11 atoms): 10 s (160 k-points, 5 steps) and 13 s (432 k-points, 4 steps) on 16 vCPUs (AMD EPYC).", "r²SCAN single point with band energies (11 atoms, 192 k-points, bands at 175 k-points): 16 s on 16 vCPUs (AMD EPYC).", "Together these used 39 vCPU-minutes."]}}